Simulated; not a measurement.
{"formula": "TiNi2Pd3", "space_group": "Cmmm", "property": "relaxed structure and formation energy", "method": {"name": "r²SCAN", "program": "dft", "known_error": "On magnetic metals in our tests, it missed measured formation enthalpies by 0.08 eV per atom and volumes by 2% on average. Its competing phases and elements may have used any of our builds. Put on one zero, their energies agreed within 0.13 meV per atom in nine of ten, but about one magnetic run in fifty ended in another state."}, "notes": ["A learned potential took the relaxation's first steps, and DFT finished it. No distortion of lower symmetry was looked for, except any that an order of spins or orbitals brings, so the crystal may be unstable against one.", "The hull is built from a list of measured and predicted phases of these elements, in the same method. Most of those were relaxed by a learned potential and then loosely by DFT, which in a few left the potential's cell as it was.", "In our tests the cohesive energies of 22 transition metals missed by 0.4 eV per atom on average, and a compound carries its elements' errors in proportion.", "The states at the Fermi level are averaged over about 0.1 eV.", "A label such as Pd1 counts that element's sites, in the structure's order.", "The formation energy is relative to ω-Ti (lower in r²SCAN than its usual form), ferromagnetic fcc Ni and fcc Pd (ferromagnetic in r²SCAN, unlike the real metal; the moments lower that metal by about 10 meV per Pd atom).", "Our list of phases has no other structure of this formula, so none was compared.", "r²SCAN can give a metal moments that are too large, or that the real one lacks, and can choose the wrong order."], "caution": "Some of these results are doubtful; see the notes after them.", "structure": {"cell": {"a": 3.839, "b": 11.417, "c": 3.682}, "sites": [["Ti", "2a", 0, 0, 0], ["Ni", "4i", 0, 0.3368, 0], ["Pd", "2c", 0.5, 0, 0.5], ["Pd", "4j", 0, 0.1687, 0.5]], "relaxed_in": "r²SCAN", "before_relaxation": {"source": "a calculated one from the Alexandria database", "space_group": "Cmmm", "cell": {"a": 3.869, "b": 11.485, "c": 3.74}, "sites": [["Ti", "2a", 0, 0, 0], ["Ni", "4i", 0, 0.3366, 0], ["Pd", "2c", 0.5, 0, 0.5], ["Pd", "4j", 0, 0.1683, 0.5]]}}, "values": {"formation_energy_eV_per_atom": -0.343, "energy_above_hull_meV_per_atom": 95, "cohesive_energy_eV_per_atom": 4.73, "band_gap_eV": 0.0, "states_at_fermi_level_per_eV_per_atom": 0.79, "unenhanced_sommerfeld_coefficient_mJ_per_K2_per_mol_of_atoms": 1.86, "density_g_per_cm3": 9.97, "volume_Å3_per_atom": 13.45, "magnetic_order": "ferromagnetic", "kind_of_order_is_decided_in_this_method": false, "net_moment_μB_per_formula_unit": 0.93, "dimensions_of_bonding": 3, "is_polar": false, "nearest_neighbours_Å": {"Ni–Pd": 2.62, "Ti–Pd": 2.66}, "neighbours": {"Ti": "8 Pd at 2.66 Å and 4 Ni at 2.68 Å [cuboctahedron]", "Ni": "8 Pd (2 at 2.62 and 6 at 2.66 Å), 2 Ti at 2.68 Å and 2 Ni at 2.76 Å [cuboctahedron]", "Pd1": "4 Ni at 2.62 Å, 4 Ti at 2.66 Å and 4 Pd at 2.72 Å [cuboctahedron]", "Pd2": "6 Ni at 2.66 Å, 2 Ti at 2.66 Å and 4 Pd (2 at 2.67 and 2 at 2.72 Å) [cuboctahedron]"}, "shortest_distances_of_other_pairs_Å": {"Ti–Ti": 3.68}, "lowest_mixture_of_other_formulas": [{"formula": "TiPd3", "space_group": "P6_3/mmc", "share_of_atoms": 0.667, "formation_energy_eV_per_atom": -0.658, "structure_is_from": "the Materials Project"}, {"formula": "Ni", "share_of_atoms": 0.333}], "energy_above_that_mixture_meV_per_atom": 95}, "notes_on_the_results": {"notes": ["The magnetic order is undecided, since the lowest states are too close to rank with confidence."]}, "run_times": {"relaxation_and_ground_state": ["The learned potential PET-OMat, first guess at the structure, which DFT may not use (6 atoms): 10 s on 4 vCPUs (AMD EPYC).", "r²SCAN single point, 14 runs: from 7 s (6 atoms, 378 k-points, light settings) to 41 s (6 atoms, 1,080 k-points, spin-polarised) on 4 vCPUs, summing to 5.5 min.", "r²SCAN single point, 4 runs (spin-polarised): from 8 s (12 atoms, 200 k-points, light settings) to 44 s (24 atoms, 120 k-points, light settings) on 16 vCPUs (AMD EPYC), summing to 99 s.", "r²SCAN relaxation, 2 runs (spin-polarised, 5 steps): 13 s (6 atoms, 480 k-points) and 47 s (12 atoms, 594 k-points) on 16 vCPUs (AMD EPYC).", "r²SCAN single point, 2 runs (12 atoms, spin-polarised, light settings): 59 s (216 k-points) and 62 s (189 k-points) on 4 vCPUs (AMD EPYC).", "r²SCAN single point, 2 runs (12 atoms, 240 k-points, spin-polarised, light settings): 36 to 49 s each on 16 vCPUs (AMD EPYC).", "r²SCAN single point with band energies (6 atoms, 1,188 k-points, bands at 415 k-points, spin-polarised): 16 s on 16 vCPUs (AMD EPYC).", "Together these used 1.7 vCPU-hours."]}}